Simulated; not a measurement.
{"formula": "CuIn2PS2", "space_group": "I-4m2", "property": "point defect", "of": {"defect": "O on P's site"}, "method": {"name": "HSE06 supercell at one k-point, with the atoms held where r²SCAN left them after a search in PBEsol, and corrected for its size", "program": "VASP 6.6.1, with our DFT code for the band gap and the permittivities, our DFT code for the step to the valence-band top, and pydefect 0.10.1 for the correction", "known_error": "Twenty donors' levels were 0.13 eV from measured ones on average, but the eight deeper than 0.1 eV were 0.3 off and the worst 1.2. Any check of this hybrid's levels against measurement, here or in the notes, used r²SCAN's step from the supercell's highest filled level to the valence-band top. None was repeated with the hybrid's own step, which is used here. That step is calculated in our DFT code, and is taken to be the same in VASP."}, "notes": ["Only the nearest neighbours are listed, so longer bonds may be left out.", "The remaining notes are on the crystal's structure and ground state.", "r²SCAN puts Cu's and Ag's filled d levels too high, so such a compound's gap is typically 0.6 to 1.1 eV too narrow, and can close."], "caution": "Some of these results are doubtful; see the notes after them.", "structure": {"cell": {"a": 4.039, "c": 16.707}, "sites": [["Cu", "2a", 0, 0, 0], ["In", "4e", 0, 0, 0.3409], ["P", "2c", 0, 0.5, 0.25], ["S", "4f", 0, 0.5, 0.5699]], "relaxed_in": "r²SCAN", "starting_structure": "a calculated one, made by putting other elements into a structure from the Materials Project or the Crystallography Open Database and relaxing it with the learned potential PET-OMat"}, "values": {"host_band_gap_eV": 0.98, "stable_charges": [0, -1], "further_charges_may_be_stable": true, "transition_levels": [{"charges": "0/-1", "above_valence_band_eV": null, "below_conduction_band_eV": null}]}, "ground_state": {"method": "r²SCAN", "program": "our DFT code", "energy_above_hull_meV_per_atom": 16, "magnetic_order": "none"}, "notes_on_the_results": {"notes": ["Charges from +1 to −1 were calculated, in a supercell of 54 atoms whose images lie 12.0 Å apart. There, at one mean-value k-point, away from Γ, VASP relaxed eleven defect structures with PBEsol, and then, with r²SCAN, the best at each charge that the defect held. A relaxation stops, often at its first step in the second functional, once it is predicted to gain under 4 meV more in the first or 8 meV in the second, and that gain is counted. One that runs out of steps may have up to 50 meV left. The size correction (after Kumagai and Oba) uses a static permittivity of 11.1 to 11.8 by axis, from our DFT code's perturbation theory with r²SCAN. That functional gives this crystal a direct gap of only 0.22 eV, so the permittivity is a rough one, from a coarse k-mesh that avoids the points of high symmetry.", "VASP then ran HSE06 on two of the defect's structures and on the perfect cell, with the atoms held. Those are the states that were stable in r²SCAN or might become so, and the hybrid hasn't tested any other charge. The valence-band top is the perfect cell's highest level, moved by HSE06's own step from its k-point to the true top, and the gap of 1.0 eV is HSE06's by our DFT code. The step from the perfect cell's highest filled level to the valence-band top is 0.20 eV, by two HSE06 runs in our DFT code on r²SCAN's structures: the perfect supercell at its one k-point, and the crystal's own cell on a k-mesh. Having only one k-point shifts that level, usually downwards through the exact exchange, and counting the step from it cancels that error.", "A carrier that is widely spread in r²SCAN isn't shown to be localised in the hybrid. In so small a cell its exchange with itself and the size correction then make its level too deep, so that isn't settled. In our tests such acceptors came out 0.15 to 0.35 eV deeper than measured.", "As the Fermi level rises through the gap, the defect's charge goes from 0 to −1. (0/−1) isn't settled, and came out 0.67 eV above the valence-band top and 0.30 eV below the conduction-band bottom. No positive state was found to be stable in the gap.", "At a charge of 0, with one unpaired electron and 42% of the atoms' spin on four In and one S, it has 4 In at 2.24 to 2.35 Å, where P had 4 In at 2.53 Å. At a charge of −1, it has 4 In at 2.11 to 2.59 Å, where P had 4 In at 2.53 Å, and lies 0.6 Å off the site.", "The study in r²SCAN has this doubt. By a count of its electrons it could be a donor, but no run at a positive charge gave a state that is counted. r²SCAN's valence band lies above HSE06's, and may cover a donor level. So any level near that band may be wrong, and a positive charge may be stable."]}, "run_times": {"this_property": ["Our DFT code, r²SCAN single point (6 atoms, 64 k-points): 7 s on 4 vCPUs (AMD EPYC).", "Our DFT code, HSE06 single point with band energies, 2 runs (6 atoms, 147 k-points): 39 s (bands at 1 k-point) and 53 s (bands at 3 k-points) on 16 vCPUs (AMD EPYC).", "Our DFT code, HSE06 single point (6 atoms, 147 k-points): 48 s on 16 vCPUs (Intel Xeon).", "Our DFT code, r²SCAN single point with band energies (6 atoms, 147 k-points, bands at 4 k-points): 7 s on 4 vCPUs (AMD EPYC).", "Our DFT code, r²SCAN DFPT permittivity and Born charges with their ground state (6 atoms, 64 k-points): 2.6 min on 4 vCPUs (AMD EPYC).", "Our DFT code, r²SCAN DFPT Γ-point phonons with their ground state (6 atoms, 64 k-points): 11 min on 4 vCPUs (AMD EPYC).", "pydefect, finite-size charge corrections, 11 runs: 2 to 3 s each on 4 vCPUs, summing to 23 s.", "Our DFT code, HSE06 single point of the perfect supercell for the step to the valence-band top (54 atoms, 1 k-point): 45 s on 16 vCPUs (Intel Xeon).", "Our DFT code, HSE06 single point with band edges for the step to the valence-band top (6 atoms, 147 k-points): 52 s on 16 vCPUs (Intel Xeon).", "Its runs, timed or not, include those on the perfect crystal, and the semilocal search for the defect's structures."]}}